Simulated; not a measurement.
{"formula": "K2NiI4", "space_group": "P-1", "property": "Bader charges", "method": {"name": "r²SCAN+U+rVV10 (U = 2.4 eV on Ni), with Bader's analysis of the density", "program": "our DFT code", "known_error": "In our tests on over 100 crystals, our DFT code's and VASP's mean charges of an element differed by 0.01 e in the median, and by about 0.3 e at most, in perchlorates, where our DFT code's match a calculation with all the electrons."}, "notes": ["A Bader charge is not an oxidation state: in a salt it's usually smaller, and in an alloy it also counts how the atoms share the space.", "Our own script averages the atoms' charges, and gives any maximum of the density on a bond between two like atoms of a non-metal or metalloid to those atoms.", "The values leave out spin–orbit coupling.", "The remaining notes are on the crystal's structure and ground state.", "In our tests on five chlorides and bromides, the gap in r²SCAN with a U was up to 1.5 eV too narrow.", "With spin–orbit coupling a gap in r²SCAN+U+rVV10 is usually too narrow, so it needn't be nearer the real one than the gap without.", "r²SCAN+U+rVV10 can choose the wrong magnetic order, or give one to a crystal that really has none."], "caution": "The crystal's structure or ground state is in some doubt; see the notes after the results.", "values": {"mean_charges_e": {"K": 0.84, "Ni": 0.75, "I": -0.61}, "mean_basin_volumes_Å3": {"K": 23.0, "Ni": 15.2, "I": 53.0}}, "structure": {"cell": {"a": 7.564, "b": 7.89, "c": 9.696, "alpha": 89.96, "beta": 70.99, "gamma": 89.54}, "sites": [["K", "2i", 0.2176, 0.2325, 0.4462], ["K", "2i", 0.2541, 0.2641, 0.9352], ["Ni", "2i", 0.2368, 0.7494, 0.6942], ["I", "2i", 0.0014, 0.0001, 0.7668], ["I", "2i", 0.0039, 0.4999, 0.7473], ["I", "2i", 0.3965, 0.7622, 0.4143], ["I", "2i", 0.4083, 0.7349, 0.8852]], "relaxed_in": "r²SCAN+U+rVV10 (U = 2.4 eV on Ni)", "starting_structure": "a guess, made by putting other elements into another crystal's structure, and relaxing or resizing it with learned potentials"}, "ground_state": {"method": "r²SCAN+U+rVV10", "program": "our DFT code", "energy_above_hull_meV_per_atom": 50, "magnetic_order": "antiferromagnetic"}, "notes_on_the_results": {"notes": ["The remaining notes are on the crystal's structure and ground state.", "The crystal's relaxation began in space group P2_1/m with 14 atoms in the primitive cell, and didn't keep that symmetry.", "The ground state's band edges weren't searched for again with spin–orbit coupling, so its gap with that may be too wide."]}, "run_times": {"this_property": ["Our DFT code, r²SCAN+U+rVV10 single point with Bader charges (28 atoms, 36 k-points, spin-polarised): 1.8 min on 16 vCPUs (Intel Xeon)."]}}